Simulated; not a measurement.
{"formula": "CdCrF6", "space_group": "R-3", "property": "magnetocrystalline anisotropy and orbital moments", "method": {"name": "r²SCAN with spin–orbit coupling, in the projected form, by second variation", "program": "dft", "known_error": "Our tests hardly cover such a crystal, and so don't give its error. r²SCAN has no unique form for spins that can tilt. On 60 random magnets with small cells, in the DFT code but with older PAW data and coarser k-meshes, the spin–orbit part in its multicollinear form, which we trust less, differed from the projected form's by a median of 21%, and had the other sign for 6. In the projected form, second variation came within 10% of self-consistent runs for 56 of the 58 of those that had both."}, "notes": ["These values belong to the calculated collinear order, which may well not be the real one, and another order would have others.", "None of the insulators with first-row d³ or high-spin d⁵ ions that we set against measurement had a measured anisotropy over 0.3 meV per magnetic atom. Where the calculated one was larger, PBE and r²SCAN have differed by as much as a factor of two or three.", "The anisotropy is for 0 K, and includes the dipolar energy. We haven't tested the orbital moments against measurements.", "The remaining notes are on the crystal's structure and ground state.", "In our tests on five chlorides and bromides, the gap in r²SCAN with a U was up to 1.5 eV too narrow. We have tested no fluoride, whose gap may be several eV too narrow.", "r²SCAN+U can choose the wrong magnetic order, or give one to a crystal that really has none."], "caution": "Some of these results are doubtful; see the notes after them.", "structure": {"cell": {"a": 5.117, "c": 14.096}, "sites": [["Cd", "3a", 0, 0, 0], ["Cr", "3b", 0, 0, 0.5], ["F", "18f", -0.0015, 0.2898, 0.4247]], "relaxed_in": "r²SCAN+U (U = 1 eV on Cr)", "starting_structure": "a measured one from the Crystallography Open Database"}, "values": {"anisotropy_constant_MJ_per_m3": -0.53, "anisotropy_energy_meV_per_magnetic_atom": -0.36, "easy_plane_at_right_angles_to": "c", "direction_is_clear_of_the_known_error": null, "field_that_turns_it_out_of_the_plane_T": 6.1, "spin_magnetisation_T": 0.22, "orbital_moments_μB": {"spins along c": {"Cr": -0.022}, "spins along a": {"Cr": -0.042}}}, "ground_state": {"method": "r²SCAN+U", "program": "dft", "energy_above_hull_meV_per_atom": 0, "magnetic_order": "ferromagnetic", "kind_of_order_is_decided_in_this_method": false}, "notes_on_the_results": {"notes": ["These values may be far off, even in sign, since it is an insulator whose Cr has 2 of one spin's d orbitals, and none of the other's, over 80% full.", "Spin–orbit coupling is added to the collinear state by second variation. In r²SCAN the spin moments within atomic spheres are Cr 1.62 μB. This calculation leaves out the U, so its moments and gap differ from the ground state's. Without spin–orbit coupling, and on a rough k-mesh, the gap is about 0.8 eV.", "The spins come out lying in the plane at right angles to c. Along c they cost 0.355 meV per magnetic atom more, so K = −0.53 MJ/m³.", "In meV per magnetic atom, the energy along a less that along c is made of −0.353 from spin–orbit coupling in second variation and −0.002 from the dipolar fields between the atoms (without a sample's shape). Half the change in each element's spin–orbit energy is Cd +0.009, Cr −0.309, F −0.050. That splits what two elements cause together equally between them, and would add up to the first part if second order were exact.", "Orbital moments are means over a site's atoms, projected on orthogonalised (Löwdin) atomic orbitals, in second variation, and positive where parallel to the atom's spin.", "As a magnet it has no easy axis, and so no magnetic hardness.", "The dipolar part is summed over the spin density of the run without spin–orbit coupling. It leaves out each atom's field on itself, taking an atom to be all the points that lie nearest to it. With touching spheres as the atoms, it would be −0.006 meV per magnetic atom, in place of −0.002.", "In its projected form, r²SCAN sees the spin density only along the direction that is being tested, so a tilt of the spins away from that direction has no exchange field.", "The finest k-mesh has 1,568 points, with a smearing of 0.05 eV. The directions are compared by their free energies at that smearing. The PAW data and the cutoff, of 627 eV, are the defaults of the DFT code.", "The remaining notes are on the crystal's structure and ground state.", "The magnetic order is undecided, since the lowest states are too close to rank with confidence.", "The gap depends on the order: in r²SCAN+U and on the same k-points, another state, with opposed spins and no net moment, has a gap that is 0.11 eV wider."]}, "run_times": {"this_property": ["r²SCAN single point, 2 runs (8 atoms, spin-polarised): 14 s (98 k-points) and 15 s (196 k-points) on 4 vCPUs (Intel Xeon).", "NumPy and SciPy, dipolar sum over the spin density: 6 s on 4 vCPUs (Intel Xeon).", "r²SCAN single point with force-theorem magnetic anisotropy, continued from the converged state (8 atoms, 196 k-points, 1,568-point k-mesh for the non-self-consistent bands, spin-polarised): 2.8 min on 4 vCPUs (Intel Xeon).", "Together these used 13 vCPU-minutes."]}}